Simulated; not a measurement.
{"formula": "La8RuAl2", "space_group": "C2/m", "property": "Mössbauer parameters", "of": {"nucleus": "99Ru"}, "method": {"name": "r²SCAN", "program": "dft", "known_error": "In our tests its isomer shifts missed 11 measured ones by 0.06 mm/s on average, of a range of 1.9."}, "notes": ["The parameters are for atoms at rest. Velocities are for the γ ray of 89.4 keV. The coupling is eQVzz, for the excited level's tabulated quadrupole moment Q of +231 mb (Stone, IAEA, INDC(NDS)-0833, 2021).", "The isomer shift is against Ru metal, from the density at the nucleus by a straight line that is fitted to the measured shifts of 11 sites. Four of those are complex ions, which we calculated in salts of our own choice. We haven't compared this nucleus's calculated couplings with measured ones."], "values": {"sites": {"Ru": {"isomer_shift_mm_per_s": 0.14, "quadrupole_coupling_mm_per_s": 0.82, "Vzz_1e21_V_per_m2": 10.6, "asymmetry": 0.16, "Vzz_axis": "towards a neighbouring La"}}}, "structure": {"cell": {"a": 18.664, "b": 5.504, "c": 6.978, "beta": 111.14}, "sites": [["La", "4i", 0.0929, 0, 0.4027], ["La", "4i", 0.15, 0, 0.9225], ["La", "4i", 0.2888, 0, 0.7482], ["La", "4i", 0.4954, 0, 0.2174], ["Ru", "2a", 0, 0, 0], ["Al", "4i", 0.3237, 0, 0.3116]], "relaxed_in": "r²SCAN", "starting_structure": "a calculated one from the Alexandria database"}, "ground_state": {"method": "r²SCAN", "program": "dft", "energy_above_hull_meV_per_atom": 39, "magnetic_order": "none"}, "notes_on_the_results": {"notes": ["By Löwdin's projections, Ru's d orbitals hold 7.44 electrons, and dxy + dx²−y² − (dxz + dyz)/2 − dz² is +0.05, with z along the axis of Vzz. These counts move charge from anions to cations, so they compare only between sites with like neighbours, and to about 0.03 electron. A positive imbalance makes Vzz more positive, but uneven p orbitals, which aren't counted, often outweigh it."]}, "run_times": {"this_property": ["r²SCAN single point with electric field gradients, 2 runs (11 atoms): 14 s (315 k-points) and 29 s (576 k-points) on 16 vCPUs (AMD EPYC).", "r²SCAN single point (11 atoms, 315 k-points): 20 s on 16 vCPUs (AMD EPYC).", "Together these used 17 vCPU-minutes."]}}